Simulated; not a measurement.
{"formula": "NiSnCl6", "space_group": "P-31c", "property": "Bader charges", "method": {"name": "r²SCAN+U+rVV10 (U = 2.4 eV on Ni), with Bader's analysis of the density", "program": "our DFT code", "known_error": "In our tests on over 100 crystals, our DFT code's and VASP's mean charges of an element differed by 0.01 e in the median, and by about 0.3 e at most, in perchlorates, where our DFT code's match a calculation with all the electrons."}, "notes": ["A Bader charge is not an oxidation state: in a salt it's usually smaller, and in an alloy it also counts how the atoms share the space.", "Our own script averages the atoms' charges, and gives any maximum of the density on a bond between two like atoms of a non-metal or metalloid to those atoms.", "The values leave out spin–orbit coupling.", "The remaining notes are on the crystal's structure and ground state.", "In our tests on five chlorides and bromides, the gap in r²SCAN with a U was up to 1.5 eV too narrow.", "r²SCAN+U+rVV10 can choose the wrong magnetic order, or give one to a crystal that really has none."], "values": {"mean_charges_e": {"Ni": 1.17, "Sn": 2.13, "Cl": -0.55}, "mean_basin_volumes_Å3": {"Ni": 10.1, "Sn": 12.4, "Cl": 28.0}}, "structure": {"cell": {"a": 6.148, "c": 11.67}, "sites": [["Ni", "2a", 0, 0, 0.25], ["Sn", "2c", "1/3", "2/3", 0.25], ["Cl", "12i", 0.0158, 0.3285, 0.1312]], "relaxed_in": "r²SCAN+U+rVV10 (U = 2.4 eV on Ni)", "starting_structure": "a calculated one, made by putting other elements into a structure from the Materials Project or the Crystallography Open Database and relaxing it with the learned potential PET-OMat"}, "ground_state": {"method": "r²SCAN+U+rVV10", "program": "our DFT code", "energy_above_hull_meV_per_atom": 0, "magnetic_order": "antiferromagnetic"}, "run_times": {"this_property": ["Our DFT code, r²SCAN+U+rVV10 single point with Bader charges (16 atoms, 144 k-points, spin-polarised): 33 s on 16 vCPUs (AMD EPYC)."]}}